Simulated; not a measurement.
{"title": "A matched pair for the selective deposition of HfO₂: HfCl₄, with PhPO₃H₂ as the inhibitor, on Cu(111) and on SiO₂", "precursor": "HfCl₄ [hafnium tetrachloride]", "inhibitor": "PhPO₃H₂ [phenylphosphonic acid]", "series": ["Selective deposition: HfCl₄ [hafnium tetrachloride], after each inhibitor, on two surfaces. The first is bare Cu(111), and the second is amorphous SiO₂ with 4.1 OH per nm²"], "method": "Plane-wave PAW DFT, on periodic slabs. Learned potentials quenched any glass and proposed the poses and paths, and r²SCAN+rVV10 refined the lowest, so it gives the structures, bond lengths and charges. The other functionals' energies are single points on those structures, with hybrids only where the slab has a gap. A lower pose or path may exist, and only a few sorts of first reaction were searched. On a layer those were up to three sorts at what is left of the surface, and one attack on the inhibitor.", "known_errors": "Such calculations failed our test of whether they predict a measured selectivity. A kinetic rule, which we fixed beforehand, turned their energies into a call of growth on one surface, on the other, or with no selectivity. It was right for 22 of 50 published cases (44%), where always saying “no selectivity” is right for 25. Of the 25 selective cases it got 6 and had 3 backwards, and it called 9 of the other 25 selective. Where all the functionals agreed it was right for 19 of 38. On 24 further cases it got 11, as does that same guess. This tests the slabs, the energies and that rule together, and says nothing of any one energy's accuracy. The simpler comparisons of rates that are given here weren't tested themselves, and neither they nor the methods' agreement should be read as a forecast of whether or where a film grows. Each surface is one small, ideal patch, which is taken to stay as it is. A rate is that of the most reactive site that was found, however scarce, so a face with few such sites can seem as reactive as one with many. Steps, grain boundaries, dirt, later reactions, the precursor's decomposition in the gas and the growth of nuclei are left out, so a ratio of first steps' rates isn't a film's selectivity. This method's transition states missed our check against measurements: r²SCAN+rVV10 put 18 of 19, mostly of small molecules on silicon and metals, lower against the gas than experiments do, and was off by 0.38 eV on average (76% of their mean size, or 3.7 decades in a rate at 250 °C), and rev-vdW-DF2 by 0.30 eV (59%). A second check judged r²SCAN+rVV10's mean errors by pass marks that we fixed beforehand. Its measurements are mostly of small molecules, and its desorptions mostly of weakly bound ones, near 200 K. The 55 free-energy barriers to desorption from metals were 22% off, mostly too high, which passes, but is no better than guessing one value for all (rev-vdW-DF2 was 30% off, mostly too low, and misses). Without Au and Ag r²SCAN+rVV10's error is 32%, which would miss. The 31 on bare oxides and graphite were 18% off, which passes (rev-vdW-DF2 was 29% off, and misses). The 20 prefactors of desorption were 1.5 decades off, mostly too high, which only just passes, but is no better than guessing one value for all. The 16 free-energy barriers to a first reaction on metals were 26% off, mostly too low, which misses (rev-vdW-DF2 was 26% off, mostly too low, and misses). The 14 free-energy barriers to a layer's decomposition on metals were 51% off, mostly too high, which misses, and is no better than guessing one value for all (rev-vdW-DF2 was 50% off, and misses). The worst was four times too high, in a perfect layer that left its fragments no free site, and 3 more layers gave no value. The 10 chances that a precursor reacts at a collision were 4.2 decades off, too high in 8, which misses, and is no better than guessing one value for all (rev-vdW-DF2 was 4.0 decades off, too high in 8, and misses). About half of those references are our estimates from the dose that saturates a face, whereas the calculation is for its best site. The 12 chances that H₂ or CH₄ reacts at a collision with a metal were 1.6 decades off, too high in 12, which passes (rev-vdW-DF2 was 1.0 decades off, too high in 10, and passes). The 43 full layers' densities were 27% off, which misses. On metals the outcome was right for 42 of 43 molecules that react on heating, and 18 of 27 that leave whole, which misses. Another 5 of its slowest cases hadn't ended. No rate was checked for a precursor of Mo, Ru or Hf, on a native oxide, or for any precursor on a layer. The SiO₂ slab isn't in its lowest form. The values here count from the slab as it was prepared, unless they say otherwise.", "definitions": "Energies are electronic ones, in eV, with no zero-point term. A binding energy, a top and a reaction energy count from the surface and the molecule apart, and are negative where they lie lower. A reaction's top is its highest saddle, or what stands in for one, and its products may lie higher still. Its barrier is that top above the whole molecule's bound state, as it's given. No barrier was searched between that state and the gas or a path's start, so the desorption barrier is taken as the binding's size. A reaction's values are those of the site where its path was followed, and its product may lie lower at another. A table of the fastest reaction's rates takes each method's own fastest at each temperature. But on a layer each reaction's way in from the gas was followed too, and gives the top where it's the harder step. A layer's loss counts from the intact layer, with any co-reactant apart. It's that of one of the better-held molecules, so a weaker one may go sooner, and the last ones later. A method that has no value for it is given r²SCAN+rVV10's in the fates. Those and the uptakes are a freshly dosed layer's, before any co-reactant. A star marks what is bound to the surface, and ·H a molecule or ligand that has taken up a hydrogen.", "rates": {"about": "Rates are by transition-state theory, from each named method's energies on r²SCAN+rVV10's structures, with a value for each temperature. The spread is the range of the methods' logarithms. rev-vdW-DF2 and optB88-vdW are close kin, so their agreement shows little. Gases are ideal, with their translation, rigid rotation, symmetry number and spin. Calculated vibrations are r²SCAN+rVV10's harmonic ones, of the whole molecule and of the surface's light atoms that it engages. A small imaginary one counts as real, and any under 50 cm⁻¹ is raised to that. Vibrations from the clean face are r²SCAN+rVV10's harmonic ones for the same sort of state without the inhibitor, so they leave out any entropy that crowding takes. Estimated vibrations come from a rule of ours, which turns a gas's rigid motions into soft vibrations and is fitted to calculated ones, so their prefactors are only typical ones. On 919 calculated states, most of them outside that fit, it misses the free energy's thermal part by 12% on average (about 13-fold in a rate at 280 °C), and by far more with bulky ligands, so it's shifted to match a like calculated state where there is one. Every site is taken to cover 0.2 nm², to match the calculated one, to ignore its neighbours and to trap each molecule that strikes it while it's empty. Desorption follows from that by detailed balance. “At once” marks a constant over kT/h, about 10¹³ s⁻¹, where this theory fails and no spread is given. A reaction's rate is how fast an unreacted site is converted for good, if that were its only reaction. A product can fall back until its by-product leaves, or until a further step uses it up, which is assumed to take a second. Only the time that a site spends unreacted is counted, unless a reaction's note says otherwise, so a rate can exceed that step's. A layer's group that leaves as a molecule counts as lost only once it's in the gas. An H atom that splits off an arriving molecule on a metal is assumed not to return. The rate includes the wait for a molecule, so it can't exceed the collisions, and methods that all reach that limit may still differ on the barrier. Tunnelling, other conformers and a weakly bound molecule's free gliding are left out, so the spread isn't the whole error. These are single steps on an ideal face, and not rates of growth.", "celsius": [150, 250, 350], "pressures_Pa": {"precursor": 10, "inhibitor": 100}}, "surfaces": {"Cu(111)": {"is": "bare Cu(111)", "work_function_eV": {"r²SCAN+rVV10": 4.93}}, "SiO₂": {"is": "amorphous SiO₂ with 4.1 OH per nm²", "note": "This is one patch of 1.5 nm² of one glass, whose sites differ from each other and from other patches'. It has strained small rings, and hollows about 5 Å deep.", "slab's_band_edges_from_the_vacuum_eV": {"r²SCAN+rVV10": {"highest_filled": -8.15, "lowest_empty": -1.93}, "HSE06-D3(BJ)": {"highest_filled": -9.09, "lowest_empty": -1.75}}}}, "precursor_on_the_clean_surfaces": {"Cu(111)": {"cell": "0.88 nm², 64 atoms before the gas, 4×4 k-points and 510 eV", "whole_molecule": {"held_by": "4 bonds between its Hf and the face's Cu and 3 bonds between its Cl and the face's Cu", "shortest_distances_Å": {"its Hf to the face's Cu": 2.51, "its Cl to the face's Cu": 2.43}, "its_most_stretched_bond": "Hf–Cl, by 8%", "bader_charge_of_the_bound_molecule_e": -0.3, "binding_energy_eV": {"r²SCAN+rVV10": -1.24, "rev-vdW-DF2": -0.72, "optB88-vdW": -0.78, "spread": "0.52 eV (42%)"}, "vibrations": "calculated", "desorption": {"log10_rate_constant_per_second": {"r²SCAN+rVV10": [3.0, 5.6, 7.4], "rev-vdW-DF2": [9.2, 10.6, 11.6], "optB88-vdW": [8.5, 10.1, 11.1], "spread": [6.2, 5.0, 4.2]}}}, "fastest_reaction_by_r²SCAN+rVV10_at_250_C": {"equation": "HfCl₄ → HfCl₃* + Cl*", "doubts": ["Some of these results are doubtful; see the notes after them."], "sort": "scission of its Hf–Cl bond", "lengths_at_its_top_Å": {"Hf–Cl, parting": 2.95}, "bader_charge_of_the_gas's_atoms_at_its_end_e": -0.21, "reaction_energy_eV": {"r²SCAN+rVV10": -1.19, "rev-vdW-DF2": -0.71, "optB88-vdW": -0.77, "spread": "0.48 eV (40%)"}, "vibrations": "calculated", "log10_prefactor_per_second_at_250_C": 12.8, "notes_on_the_results": {"doubts": ["By r²SCAN+rVV10 at 250 °C its product mostly falls back, so its rate rests on the assumed further step, and would be higher if that is quicker, as when its parts move apart on the metal or one of them desorbs."]}}}, "SiO₂": {"cell": "1.45 nm², 101 atoms before the gas, 1×1 k-points and 540 eV", "whole_molecule": {"held_by": "2 bonds between its Hf and the face's O and 2 hydrogen bonds between its Cl and the face's H", "shortest_distances_Å": {"its Hf to the face's O": 2.32, "its Cl to the face's H": 2.36}, "its_most_stretched_bond": "Hf–Cl, by 6%", "bader_charge_of_the_bound_molecule_e": -0.04, "binding_energy_eV": {"r²SCAN+rVV10": -1.32, "rev-vdW-DF2": -1.03, "optB88-vdW": -1.28, "HSE06-D3(BJ)": -1.36, "ωB97M-V": -1.44, "spread": "0.41 eV (31%)"}, "vibrations": "calculated", "desorption": {"log10_prefactor_per_second_at_250_C": 17.4, "log10_rate_constant_per_second": {"r²SCAN+rVV10": [3.0, 5.7, 7.6], "rev-vdW-DF2": [6.4, 8.5, 9.9], "optB88-vdW": [3.5, 6.2, 8.0], "HSE06-D3(BJ)": [2.5, 5.4, 7.3], "ωB97M-V": [1.6, 4.6, 6.7], "spread": [4.8, 3.9, 3.2]}}}, "fastest_reaction_by_r²SCAN+rVV10_at_250_C": {"equation": "O–H* + HfCl₄ → O–HfCl₃* + HCl", "sort": "exchange of its Cl with the face's O–H", "lengths_at_its_top_Å": {"O–H, parting": 1.39, "H–Cl, forming": 1.43, "Hf–O, forming": 2.1}, "reaction_energy_with_the_by_product_in_the_gas_eV": {"r²SCAN+rVV10": -0.56, "rev-vdW-DF2": -0.43, "optB88-vdW": -0.59, "HSE06-D3(BJ)": -0.66, "ωB97M-V": -0.67, "spread": "0.24 eV (43%)"}, "desorption_barrier_of_the_by_product_eV": {"r²SCAN+rVV10": 0.5, "rev-vdW-DF2": 0.4, "optB88-vdW": 0.49, "HSE06-D3(BJ)": 0.43, "ωB97M-V": 0.49, "spread": "0.10 eV (20%)"}, "vibrations": "calculated", "log10_prefactor_per_second_at_250_C": 12.5}}}, "inhibitor_on_the_clean_surfaces": {"Cu(111)": {"cell": "0.88 nm², 64 atoms before the gas, 4×4 k-points and 540 eV", "whole_molecule": {"held_by": "1 bond between its O and the face's Cu", "shortest_distances_Å": {"its O to the face's Cu": 2.08}, "bader_charge_of_the_bound_molecule_e": -0.06, "binding_energy_eV": {"r²SCAN+rVV10": -1.43, "rev-vdW-DF2": -1.06, "optB88-vdW": -1.22, "spread": "0.37 eV (26%)"}, "vibrations": "calculated", "desorption": {"log10_prefactor_per_second_at_250_C": 18.0, "log10_rate_constant_per_second": {"r²SCAN+rVV10": [1.6, 4.8, 6.9], "rev-vdW-DF2": [6.1, 8.4, 9.9], "optB88-vdW": [4.1, 6.8, 8.6], "spread": [4.5, 3.6, 3.0]}}}, "fastest_reaction_by_r²SCAN+rVV10_at_250_C": {"equation": "PhPO₃H₂ → C₆H₆O₃P* + H*, by O–H scission", "sort": "scission of its O–H bond", "lengths_at_its_top_Å": {"O–H, parting": 1.4}, "bader_charge_of_the_gas's_atoms_at_its_end_e": -0.99, "reaction_energy_eV": {"r²SCAN+rVV10": -2.0, "rev-vdW-DF2": -1.36, "optB88-vdW": -1.52, "spread": "0.64 eV (32%)"}, "vibrations": "calculated", "log10_prefactor_per_second_at_250_C": 13.0}, "other_reactions": [{"equation": "PhPO₃H₂ → C₆H₆O₃P* + H*, by C–H scission", "r²SCAN+rVV10": {"reaction_energy_eV": -0.59}}]}, "SiO₂": {"cell": "1.45 nm², 101 atoms before the gas, 1×1 k-points and 540 eV", "whole_molecule": {"held_by": "2 hydrogen bonds between its O and the face's H and 1 hydrogen bond between its H and the face's O", "shortest_distances_Å": {"its O to the face's H": 1.65, "its H to the face's O": 1.83}, "bader_charge_of_the_bound_molecule_e": 0.06, "binding_energy_eV": {"r²SCAN+rVV10": -1.68, "rev-vdW-DF2": -1.58, "optB88-vdW": -1.89, "HSE06-D3(BJ)": -1.85, "ωB97M-V": -1.7, "spread": "0.31 eV (18%)"}, "vibrations": "calculated", "desorption": {"log10_prefactor_per_second_at_250_C": 19.8, "log10_rate_constant_per_second": {"r²SCAN+rVV10": [0.8, 4.5, 6.9], "rev-vdW-DF2": [2.1, 5.5, 7.8], "optB88-vdW": [-1.7, 2.5, 5.2], "HSE06-D3(BJ)": [-1.1, 2.9, 5.6], "ωB97M-V": [0.6, 4.3, 6.8], "spread": [3.8, 3.0, 2.6]}}}, "fastest_reaction_by_r²SCAN+rVV10_at_250_C": {"equation": "OH* + PhPO₃H₂ → C₆H₆O₃P* + H₂O", "sort": "condensation of its O–H with the face's O–H group", "lengths_at_its_top_Å": {"O–H, parting": 1.24, "Si–O, parting": 1.81, "H–O, forming": 1.17, "Si–O, forming": 1.78}, "reaction_energy_with_the_by_product_in_the_gas_eV": {"r²SCAN+rVV10": -0.62, "rev-vdW-DF2": -0.54, "optB88-vdW": -0.76, "HSE06-D3(BJ)": -0.76, "ωB97M-V": -0.68, "spread": "0.22 eV (35%)"}, "desorption_barrier_of_the_by_product_eV": {"r²SCAN+rVV10": 0.7, "rev-vdW-DF2": 0.63, "optB88-vdW": 0.66, "HSE06-D3(BJ)": 0.65, "ωB97M-V": 0.66, "spread": "0.07 eV (10%)"}, "vibrations": "calculated", "log10_prefactor_per_second_at_250_C": 12.4}, "other_reactions": [{"equation": "PhPO₃H₂ → C₆H₆O₃P* + H*, by O–H scission, opening one of the face's Si–O bonds", "doubts": ["Some of these results are doubtful; see the notes after them."], "r²SCAN+rVV10": {"reaction_energy_eV": -1.33}, "notes_on_the_results": {"doubts": ["At 250 °C its product mostly falls back.", "Its reaction energy is that of a lower form of the product, to which no way was calculated."]}}]}}, "inhibitor_layers": {"Cu(111)": {"form": "a layer of PC₆H₆O₃ from PhPO₃H₂, held by O–Cu bonds (PhPO₃H₂ → PC₆H₆O₃* + ½ H₂)", "molecules_in_the_cell": 7, "molecules_per_nm2": 4.7, "bonds_to_the_face": {"O–Cu": {"for_each_molecule": 2.3, "mean_Å": 2.07}}, "share_of_the_face_hidden_from_above": 0.99, "widest_opening_from_above_Å": 0.6, "widest_opening_with_one_missing_Å": 2.3, "energy_of_adding_the_first_eV": {"r²SCAN+rVV10": -1.7, "optB88-vdW": -1.37}, "loss_by_heat": {"equation": "2 PC₆H₆O₃* → PC₆H₆O₂* + PC₆H₅O₃* + HO*", "doubts": ["An acid's layer on a metal may also decompose by C–H scission, which wasn't searched, and so may go far sooner than this.", "Some of these results are doubtful; see the notes after them."], "reaction_energy_eV": {"r²SCAN+rVV10": 2.16, "rev-vdW-DF2": 2.21, "optB88-vdW": 2.23, "spread": "0.07 eV (3%)"}, "vibrations": "calculated and estimated", "notes_on_the_results": {"doubts": ["By r²SCAN+rVV10 at 250 °C its product mostly falls back, so its rate of crossing is an upper limit on its decomposing by this path.", "In 2 PC₆H₆O₃* → PC₆H₆O₂* + PC₆H₅O₃* + HO* nothing was followed to the gas. Its products lie where the path ended, which may be far above their lowest places. So the molecule may decompose nearly as fast as it crosses that top."]}}}, "SiO₂": {"form": "a layer of PC₆H₆O₃ from PhPO₃H₂, held by O–Si bonds, in place of some of the face's OH (PhPO₃H₂ + OH* → PC₆H₆O₃* + H₂O)", "molecules_in_the_cell": 5, "molecules_per_nm2": 3.4, "height_Å": 4.3, "bonds_to_the_face": {"O–Si": {"for_each_molecule": 1.0, "mean_Å": 1.62}}, "hydrogen_bonds": {"the face's O–H to its O": {"for_each_molecule": 0.2, "mean_Å": 1.66}}, "share_of_the_face_hidden_from_above": 0.96, "widest_opening_from_above_Å": 1.3, "widest_opening_with_one_missing_Å": 2.3, "face's_protons_left_in_the_cell": {"O–H": 1}, "energy_of_adding_the_first_eV": {"r²SCAN+rVV10": -0.96, "rev-vdW-DF2": -0.91, "optB88-vdW": -1.02, "HSE06-D3(BJ)": -1.08, "ωB97M-V": -0.93, "spread": "0.17 eV (18%)"}, "loss_by_heat": {"equation": "C₆H₆O₃P* + H* → PhPO₃H₂", "doubts": ["Some of these results are doubtful; see the notes after them."], "note": "In r²SCAN+rVV10 its top is crossed far faster than this, and the rate is set by the escape of what leaves.", "reaction_energy_with_the_by_product_adsorbed_eV": {"r²SCAN+rVV10": 1.91, "rev-vdW-DF2": 1.59, "optB88-vdW": 1.67, "HSE06-D3(BJ)": 1.79, "ωB97M-V": 1.79, "spread": "0.32 eV (17%)"}, "vibrations": "estimated", "notes_on_the_results": {"doubts": ["Its saddle is very loose, or another motion's.", "The layer is crowded, in that its weakest molecule gains 0.4 eV less than a lone one in r²SCAN+rVV10. Any one molecule's loss can relieve that, so a fast loss may only thin the layer."]}}}}, "precursor_on_a_full_layer": {"Cu(111)": {"cell": "1.48 nm², with 220 atoms in the slab and its layer, 2×2 k-points and a cutoff of 540 eV", "whole_molecule": {"held_by": "no bond or hydrogen bond, going by distances", "shortest_distances_Å": {"its Hf to an inhibitor's C": 3.03}, "height_of_its_Hf_above_the_undisturbed_layer's_highest_heavy_atom_Å": 2.4, "bader_charge_of_the_bound_molecule_e": -0.04, "binding_energy_eV": {"r²SCAN+rVV10": -0.44, "rev-vdW-DF2": -0.32, "optB88-vdW": -0.51, "spread": "0.19 eV (43%)"}, "vibrations": "estimated", "desorption": {"log10_rate_constant_per_second": {"r²SCAN+rVV10": [12.6, "at once", "at once"], "rev-vdW-DF2": ["at once", "at once", "at once"], "optB88-vdW": [11.7, 12.6, "at once"]}}}}, "SiO₂": {"cell": "1.45 nm², with 171 atoms in the slab and its layer, 1×1 k-points and a cutoff of 540 eV", "doubts": ["Some of these results are doubtful; see the notes after them."], "whole_molecule": {"held_by": "bonding of its Hf to an inhibitor's O and hydrogen bonding of its Cl to an inhibitor's H", "shortest_distances_Å": {"its Cl to an inhibitor's H": 2.01, "its Hf to an inhibitor's O": 2.11}, "height_of_its_Hf_above_the_undisturbed_layer's_highest_heavy_atom_Å": -1.2, "bader_charge_of_the_bound_molecule_e": -0.09, "binding_energy_eV": {"r²SCAN+rVV10": -1.53, "rev-vdW-DF2": -1.15, "optB88-vdW": -1.5, "HSE06-D3(BJ)": -1.57, "ωB97M-V": -1.82, "spread": "0.67 eV (44%)"}, "vibrations": "estimated", "desorption": {"log10_prefactor_per_second_at_250_C": 18.0, "log10_rate_constant_per_second": {"r²SCAN+rVV10": [-0.3, 3.2, 5.5], "rev-vdW-DF2": [4.2, 6.8, 8.6], "optB88-vdW": [0.0, 3.4, 5.8], "HSE06-D3(BJ)": [-0.8, 2.8, 5.3], "ωB97M-V": [-3.8, 0.4, 3.2], "spread": [8.0, 6.4, 5.4]}}}, "fastest_reaction_by_r²SCAN+rVV10_at_250_C": {"equation": "[C₆H₅O₃P]H* + HfCl₄ → [C₆H₅O₃P]HfCl₃* + HCl, where the inhibitor's group is in square brackets", "doubts": ["Some of these results are doubtful; see the notes after them."], "sort": "an attack at the inhibitor's own O–H, with the precursor bonding to that group's free O", "reaction_energy_with_the_by_product_in_the_gas_eV": {"r²SCAN+rVV10": 0.28, "rev-vdW-DF2": 0.44, "optB88-vdW": 0.14, "HSE06-D3(BJ)": 0.19, "ωB97M-V": -0.04, "spread": "0.48 eV (171%)"}, "vibrations": "estimated", "notes_on_the_results": {"doubts": ["Its energy rises all the way to its products, with no transition state.", "Its product's acid group has another O that could also bond to the Hf. That chelate wasn't searched for, and may be lower.", "In the learned potential its products didn't keep the equation's bonds while they lay together on the surface, so only their energy apart is given.", "Other bonds changed too, or an inhibitor was pushed up, and the energies include that."]}}, "notes_on_the_results": {"doubts": ["A proton of the surface has already moved in the bound state, from which no path was searched, so a barrier from it is an upper limit, and a rate that waits on it a lower one.", "Other bonds changed too, or an inhibitor was pushed up, and the energies include that."]}}}, "precursor_on_a_layer_with_one_molecule_missing": {"Cu(111)": {"cell": "1.48 nm², with 204 atoms in the slab and its layer, 2×2 k-points and a cutoff of 540 eV", "not_searched": ["The products of an attack at the O that anchors the inhibitor, with a ligand going to the face's Cu didn't keep their bonds as DFT relaxed them."], "whole_molecule": {"held_by": "no bond or hydrogen bond, going by distances", "shortest_distances_Å": {"its Hf to an inhibitor's C": 3.13}, "height_of_its_Hf_above_the_undisturbed_layer's_highest_heavy_atom_Å": 1.1, "bader_charge_of_the_bound_molecule_e": -0.03, "binding_energy_eV": {"r²SCAN+rVV10": -0.62, "rev-vdW-DF2": -0.49, "optB88-vdW": -0.73, "spread": "0.24 eV (39%)"}, "vibrations": "estimated", "desorption": {"log10_rate_constant_per_second": {"r²SCAN+rVV10": [10.4, 11.6, 12.4], "rev-vdW-DF2": [12.0, 12.9, "at once"], "optB88-vdW": [9.1, 10.6, 11.5], "spread": [2.9, 2.3, null]}}}, "notes_on_the_results": {"doubts": ["The whole precursor binds more strongly once it has entered between the inhibitors, which is listed as a reaction."]}}, "SiO₂": {"cell": "1.45 nm², with 157 atoms in the slab and its layer, 1×1 k-points and a cutoff of 540 eV", "whole_molecule": {"held_by": "bonding of its Hf to an inhibitor's O", "shortest_distances_Å": {"its Hf to an inhibitor's O": 2.1}, "height_of_its_Hf_above_the_undisturbed_layer's_highest_heavy_atom_Å": -1.5, "bader_charge_of_the_bound_molecule_e": -0.08, "binding_energy_eV": {"r²SCAN+rVV10": -1.87, "rev-vdW-DF2": -1.65, "optB88-vdW": -1.96, "HSE06-D3(BJ)": -2.02, "ωB97M-V": -2.0, "spread": "0.37 eV (20%)"}, "vibrations": "estimated", "desorption": {"log10_prefactor_per_second_at_250_C": 18.0, "log10_rate_constant_per_second": {"r²SCAN+rVV10": [-4.3, -0.1, 2.8], "rev-vdW-DF2": [-1.8, 2.0, 4.6], "optB88-vdW": [-5.4, -0.9, 2.1], "HSE06-D3(BJ)": [-6.1, -1.5, 1.6], "ωB97M-V": [-5.9, -1.3, 1.8], "spread": [4.3, 3.5, 3.0]}}}, "other_reactions": [{"equation": "O–H* + HfCl₄ → O–HfCl₃* + HCl", "r²SCAN+rVV10": {"reaction_energy_with_the_by_product_in_the_gas_eV": -0.64}}]}}, "comparison": {"about": "These are calculated steps on ideal slabs, and no forecast of whether or where a film grows, even where the methods agree. A rule that we built on such steps called 22 of 50 published cases of selective deposition rightly (44%), where always saying “no selectivity” gets 25. What follows comes from the same states as the rates above. The precursor's uptake is how often an empty site gains it for at least a second. Where the bound molecule stays that long, every collision is assumed to count, less any that a calculated saddle before that state turns back. Otherwise it's the collisions times the chance of its likeliest reaction that leaves its central atom there. It has a range where a product can fall back or carry that atom off, or where the whole molecule, if it ignored its neighbours, would fill most sites but leaves within a second, as the further step that uses that state up takes a second or no time. Where r²SCAN+rVV10 has a by-product leave within that second, its calculated exit is the further step, and gives no range. By our own criterion the inhibitor stays where a lone molecule takes the layer's form within 100 s at 100 Pa, and then can't return to the gas within a second. A form that loses an H to a metal, or an acidic one to a bare metallic nitride's N or a metal's adsorbed O (whose hop to the metal is assumed), stays instead unless it's over 0.2 eV uphill in free energy, with that H adsorbed or gone as H₂ at 0.1 Pa, and always where we lack the H's energy. The layer is then taken to be complete, unless heat removes one of its molecules, or takes one over the top of a scission on a metal (other than a β hydrogen's), within a second, which may only thin it, and the precursor then has no rate. Nor has it where a form that wouldn't last crosses such a top, or loses one of two fragments other than H, sooner than it returns to the gas. Otherwise, where no form stays the surface is taken to be clean, though a few molecules may still break there, and where only another form does, whose layer wasn't calculated, the precursor has no rate. A layer is full by our own cut-off on what a further molecule gains, and a missing molecule's site is as it was before the inhibitor came. Further bonds, cross-links and reactions of a molecule's leftover ligands are left out, and only a few sorts of loss were searched. A form that has given off a by-product is assumed not to return, though on a hydroxylated oxide it might, by taking a neighbouring OH's proton.", "the_inhibitor's_fate": {"Cu(111)": {"note": "These leave out a possible way of decomposing, which wasn't searched.", "r²SCAN+rVV10": ["stays", "stays", "stays"], "rev-vdW-DF2": ["stays", "stays", "stays"], "optB88-vdW": ["stays", "stays", "stays"]}, "SiO₂": {"r²SCAN+rVV10": ["stays", "stays", "stays"], "rev-vdW-DF2": ["stays", "stays", "stays unless it decomposes"], "optB88-vdW": ["stays", "stays", "stays"], "HSE06-D3(BJ)": ["stays", "stays", "stays"], "ωB97M-V": ["stays", "stays", "stays"]}}, "log10_of_the_precursor's_uptake_on_Cu(111)_over_that_on_SiO₂": {"without the inhibitor": {"r²SCAN+rVV10": ["-3.0 to 0.0", "-5.5 to 0.0", "-7.1 to 0.0"], "rev-vdW-DF2": ["-8.7 to 0.1", "-9.8 to 0.4", "-10.1 to 0.9"], "optB88-vdW": ["-8.1 to 0.0", "-9.6 to 0.0", "-10.5 to 0.0"], "spread": [5.7, 4.3, 3.4]}}, "at_250_C": {"the inhibitor": "By r²SCAN+rVV10, on Cu(111) the inhibitor stays, and on SiO₂ it stays. On Cu(111) the layer may decompose far sooner than calculated, by a scission that wasn't searched. On Cu(111) no rate is given for the layer's loss by H₂O. On SiO₂ no rate is given for the layer's loss by H₂O.", "without the inhibitor": "By r²SCAN+rVV10, on Cu(111) the precursor is taken up by reacting (HfCl₄ → HfCl₃* + Cl*), at about 10^-1 s⁻¹, or at about 10^4 s⁻¹ if that product, which can fall back, is used up at once. On SiO₂ the precursor is taken up by reacting (O–H* + HfCl₄ → O–HfCl₃* + HCl), at about 10^4 s⁻¹. Its calculated uptake is left undecided between the two by all 3 methods."}}}